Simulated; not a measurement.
{"formula": "TiTa5C3", "space_group": "C2/m", "property": "surface energy and work function", "of": {"face": "(1 0 -1)", "termination": "TiTa2, with Ta6C6 at 1.47 Å beneath it as cut"}, "method": {"name": "r²SCAN on a slab", "program": "dft", "known_error": "In our r²SCAN tests, work functions were 0.2 eV too low on average and up to 0.7 (37 faces of 16 crystals), and five elements' mean surface energies within 21% of measurement; compounds' are untested."}, "notes": ["The surface stress is rough: in our test on one face of a metal, it went from 0.8 to 1.9 N/m with the mesh and the thickness.", "The cut breaks 34.7 Ta–Ta (3.05 to 3.70 Å), 11.6 Ti–Ta (3.04 Å), 5.8 Ta–C (2.13 to 2.14 Å) and 2.9 Ti–C (2.13 Å) bonds per nm², for the two new faces together.", "The slab is bare and stoichiometric. A learned potential (PET-OMat) chose its cut and starting positions, from which r²SCAN relaxed it, with its middle held. A reconstruction may have been missed, and no other thickness was tried.", "The values leave out spin–orbit coupling."], "structure": {"cell": {"a": 9.599, "b": 7.268, "c": 7.878, "beta": 114.99}, "sites": [["Ti", "4i", 0.0986, 0, 0.303], ["Ta", "4g", 0, 0.2934, 0], ["Ta", "4i", 0.234, 0, 0.0312], ["Ta", "4i", 0.4313, 0, 0.6361], ["Ta", "8j", 0.1647, 0.2055, 0.6649], ["C", "2a", 0, 0, 0], ["C", "2c", 0, 0, 0.5], ["C", "4i", 0.3308, 0, 0.3342], ["C", "4i", 0.3327, 0, 0.8333]], "relaxed_in": "r²SCAN", "starting_structure": "a calculated one from the Alexandria database", "slab": {"atoms": 54, "thickness_A": 10.8, "surface_cell": {"a": 7.27, "b": 9.5, "gamma": 90.0}}}, "values": {"surface_energy_J_per_m2": 2.88, "work_function_eV": 3.68, "tensile_surface_stress_averaged_over_directions_N_per_m": 2.0, "outer_atoms_move_out_from_slab_middle_A": {"Ta": -0.15, "Ti": -0.12}}, "ground_state": {"method": "r²SCAN", "program": "dft", "energy_above_hull_meV_per_atom": 115, "magnetic_order": "none"}, "run_times": {"this_property": ["The learned potential PET-OMat, first guess at the structure, which DFT may not use (18 atoms): 14 s on 4 vCPUs (AMD EPYC).", "The learned potential PET-OMat, screening and relaxations of candidate slabs, 4 runs: from 2.6 min (at most 112 atoms, 1 face) to 12 min (at most 112 atoms, 13 faces) on 16 vCPUs (AMD EPYC), summing to 21 min.", "r²SCAN relaxation in a fixed cell, 3 runs (cell with vacuum): from 47 s (36 atoms, 30 k-points, 7 steps) to 7.9 min (72 atoms, 24 k-points, 7 steps) on 16 vCPUs, summing to 9.6 min.", "r²SCAN relaxation in a fixed cell (36 atoms, 36 k-points, cell with vacuum, 7 steps): 5 s on one H100 GPU.", "r²SCAN single point, 4 runs: from 67 s (18 atoms, 810 k-points) to 5.8 min (36 atoms, 81 k-points, cell with vacuum) on 4 vCPUs (Intel Xeon), summing to 16 min.", "r²SCAN single point, 4 runs: from 88 s (36 atoms, 63 k-points, cell with vacuum) to 5.0 min (72 atoms, 45 k-points, cell with vacuum) on 16 vCPUs (Intel Xeon), summing to 13 min.", "Together these used 13 vCPU-hours and 5 s of an H100.", "These runs were for 4 cuts of its faces together."]}}